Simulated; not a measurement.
{"formula": "C15H13N3O4", "space_group": "P2_1", "property": "band gap", "method": {"name": "HSE06, without phonons or spin–orbit coupling, but for the values that name the coupling", "program": "dft", "known_error": ""}, "notes": ["Coordinates of k are in the reciprocal axes of the conventional cell."], "structure": {"cell": {"a": 6.694, "b": 4.797, "c": 20.485, "beta": 93.93}, "sites": [["C", "2a", 0.0301, -0.0168, 0.0711], ["C", "2a", 0.015, 0.971, 0.5853], ["C", "2a", 0.0524, 0.8431, 0.8521], ["C", "2a", 0.054, 0.8019, 0.6406], ["C", "2a", 0.0805, 0.0899, 0.3466], ["C", "2a", 0.1003, 0.6898, 0.909], ["C", "2a", 0.1262, 0.2876, 0.1842], ["C", "2a", 0.1533, 0.4268, 0.457], ["C", "2a", 0.2045, 0.9268, 0.1082], ["C", "2a", 0.2318, 0.8511, 0.6841], ["C", "2a", 0.2496, 0.0559, 0.3886], ["C", "2a", 0.256, 0.0783, 0.1654], ["C", "2a", 0.2894, 0.2193, 0.444], ["C", "2a", 0.3987, 0.9487, 0.9343], ["C", "2a", 0.4432, 1, 0.2034], ["H", "2a", 0.0099, 0.3687, 0.9735], ["H", "2a", 0.0546, 0.9587, 0.3039], ["H", "2a", 0.1201, 0.1353, 0.5758], ["H", "2a", 0.1516, 1.0038, 0.8359], ["H", "2a", 0.1618, 0.4075, 0.2284], ["H", "2a", 0.1798, 0.5561, 0.5002], ["H", "2a", 0.3036, 0.7638, 0.0935], ["H", "2a", 0.296, 1.0603, 0.6863], ["H", "2a", 0.3199, 0.1484, 0.9348], ["H", "2a", 0.4226, 0.1842, 0.4758], ["H", "2a", 0.459, 0.9207, 0.8867], ["H", "2a", 0.4857, 0.4089, 0.2359], ["H", "2a", 0.4809, 0.445, 0.0272], ["O", "2a", 0.2681, 0.7248, 0.9487], ["O", "2a", 0.3491, 0.6833, 0.3276], ["O", "2a", 0.456, 0.313, 0.5893], ["O", "2a", 0.4817, 0.2664, 0.8001], ["N", "2a", 0.3079, 0.6463, 0.7177], ["N", "2a", 0.391, 0.8364, 0.3743], ["N", "2a", 0.4723, 0.7049, 0.7573]], "relaxed_in": "r²SCAN+rVV10", "starting_structure": "a measured one from the Crystallography Open Database"}, "values": {"band_gap_eV": 2.54, "gap_type": "indirect", "valence_top_at": "zone-boundary point k = (0.5, 0, 0)", "conduction_bottom_at": "zone-boundary point k = (0, 0.5, 0.5)", "least_direct_gap_eV": 2.6, "least_direct_gap_at": "zone-boundary point k = (0.5, 0, 0)", "band_gap_with_spin_orbit_eV": 2.54}, "ground_state": {"method": "r²SCAN+rVV10", "program": "dft", "energy_above_hull_meV_per_atom": 341, "band_gap_eV": 1.75, "magnetic_order": "none"}, "notes_on_the_results": {"notes": ["Spin–orbit coupling doesn't change the gap in r²SCAN on this structure, and so is taken not to change HSE06's.", "The remaining notes are on the crystal's structure and ground state.", "Its volume ends 7% smaller than in the measured structure from which it began. The calculation leaves out thermal and zero-point expansion."]}, "run_times": {"this_property": ["HSE06 single point with band energies (70 atoms, 18 k-points, bands at 6 k-points): 54 s on 32 vCPUs (Intel Xeon).", "r²SCAN single point, 2 runs (70 atoms): 18 s (16 k-points) and 38 s (60 k-points) on 16 vCPUs (Intel Xeon).", "r²SCAN single point with band energies, 2 runs (70 atoms, 16 k-points): 17 s (bands at 26 k-points) and 19 s (bands at 48 k-points) on 16 vCPUs (AMD EPYC).", "r²SCAN+SOC single point with band energies (70 atoms, 16 k-points, with a search for the band edges over many further k-points): 1.9 min on 16 vCPUs (AMD EPYC).", "Together these used 84 vCPU-minutes.", "Of these, the runs added for a study of the band edges with spin–orbit coupling (methods run: r²SCAN, r²SCAN+SOC) used 55 vCPU-minutes.", "A calculation may also rest on runs that weren't added for it."]}}